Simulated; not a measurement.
{"formula": "CsRb3Zn2H8", "space_group": "P-3m1", "property": "spin–orbit splittings at the band edges", "method": {"name": "r²SCAN with spin–orbit coupling", "program": "dft", "known_error": "In our tests on 11 semiconductors with no atom heavier than tellurium, r²SCAN's split-off energies were typically 5% under the measured ones (in Carrier and Wei, arXiv:cond-mat/0403409), while its gaps are usually too narrow, and its spin splittings have had only one test against measurement (Sakano et al., arXiv:1205.3005)."}, "notes": ["The bands, and so the gap, were made self-consistent with spin–orbit coupling, with no atom moved.", "The crystal has an inversion, which with time reversal keeps every level twofold, so no band's spins are split.", "The remaining notes are on the crystal's structure and ground state.", "The gap in r²SCAN is typically 20 to 30% too narrow, by our tests."], "values": {"r²SCAN_gap_without_the_coupling_eV": 3.35, "r²SCAN_gap_with_the_coupling_eV": 3.34, "valence_top_at": "Γ", "conduction_bottom_at": "Γ", "valence_spin_splitting_meV": 0, "valence_spin_splitting_coefficient_α_eV_Å": 0, "conduction_spin_splitting_meV": 0, "conduction_spin_splitting_coefficient_α_eV_Å": 0}, "structure": {"cell": {"a": 5.943, "c": 9.827}, "sites": [["Cs", "1a", 0, 0, 0], ["Rb", "1b", 0, 0, 0.5], ["Rb", "2d", "1/3", "2/3", 0.2752], ["Zn", "2d", "1/3", "2/3", 0.7122], ["H", "2d", "1/3", "2/3", 0.5463], ["H", "6i", 0.1819, 0.8181, 0.7645]], "relaxed_in": "r²SCAN", "starting_structure": "a calculated one from the Alexandria database"}, "ground_state": {"method": "r²SCAN", "program": "dft", "energy_above_hull_meV_per_atom": 52, "magnetic_order": "none"}, "notes_on_the_results": {"notes": ["Without the coupling, neither edge is a threefold level that lies clear of the other bands, so no split-off energy is given."]}, "run_times": {"this_property": ["r²SCAN+SOC single point with band energies (14 atoms, 36 k-points, with a search for the band edges over many further k-points): 7 s on 16 vCPUs (Intel Xeon)."]}}